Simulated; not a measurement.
{"formula": "Na2RuF6", "space_group": "P4_2/mnm", "property": "magnetic ordering temperature, exchange couplings and magnons", "method": {"name": "r²SCAN fit to collinear orders' energies, with a classical Monte Carlo", "program": "The DFT code and UppASD 6.0.2", "known_error": "On insulators in our tests, it came within a quarter of the measured ordering temperature for 8 of 17, and was mostly too high."}, "notes": ["These values belong to the calculated collinear order, which may well not be the real one, and another order would have others.", "The couplings are from the energies of collinear orders, with the relaxed crystal held. 10 runs were made, in cells of up to 36 atoms. The k-meshes have 32 to 64 points.", "The Curie–Weiss temperature is much rougher than an ordering temperature, and can have the wrong sign where couplings compete.", "A coupling's neighbours are the number of such pairs that an atom of its first site has, on average.", "With the same couplings, quantum spins S would have mean-field and Curie–Weiss temperatures (S + 1)/S times as large as these classical ones.", "The remaining notes are on the crystal's structure and ground state.", "r²SCAN can choose the wrong magnetic order, or give one to a crystal that really has none."], "caution": "Some of these results are doubtful; see the notes after them.", "structure": {"cell": {"a": 4.972, "c": 10.046}, "sites": [["Na", "4e", 0, 0, 0.3332], ["Ru", "2a", 0, 0, 0], ["F", "4f", 0.2691, 0.2691, 0], ["F", "8j", 0.3151, 0.3151, 0.3557]], "relaxed_in": "r²SCAN", "starting_structure": "a calculated one from the Alexandria database"}, "values": {"neel_temperature_K": 0.6, "mean_field_temperature_K": 1.5, "curie_weiss_temperature_K": -1.9, "model_keeps_the_order": true, "magnon_bandwidth_meV": 0.42, "fastest_magnon_speed_km_per_s": 0.22, "mean_spins_with_what_they_induce_μB": {"Ru": 2.0}, "chief_couplings": [{"pair": "Ru–Ru", "distance_Å": 4.97, "neighbours": 4, "spins": "opposed", "J_meV": -0.1}, {"pair": "Ru–Ru", "distance_Å": 6.13, "neighbours": 8, "spins": "half opposed", "J_meV": -0.01}, {"pair": "Ru–Ru", "distance_Å": 7.03, "neighbours": 2, "spins": "parallel", "J_meV": -0.01}]}, "ground_state": {"method": "r²SCAN", "program": "dft", "energy_above_hull_meV_per_atom": 0, "magnetic_order": "antiferromagnetic", "kind_of_order_is_decided_in_this_method": false}, "notes_on_the_results": {"notes": ["They are fitted to E = −Σ J e·e over pairs of unit vectors, so a positive J favours parallel spins. There are 3 couplings, out to 7.0 Å, which take in those of longer bonds. The fit has no separate term for one bond within that reach, at 7.03 Å, so its coupling is either missing or taken in by others. The fit misses the energies by 0.00 meV per spin, where those energies span 0.44 meV per spin.", "All of one atom's couplings add up to: Ru +0.38 meV. In such a sum each counts as positive where it favours this order. In the model, parallel spins lie 0.44 meV per spin above this order, with the structure held.", "In the model this order is stable against every small turn, so no spiral, canting or other order lies lower.", "In one direction its order has next to no stiffness, since its layers or chains are hardly coupled or since couplings cancel, and a lone layer or chain of such spins never quite orders. So the Monte Carlo's figure is only an estimate: the temperature at which the order spreads across the finite sample that was simulated, or across one of its layers. Whether and where the real crystal orders would depend on its anisotropy and on quantum fluctuations, which are left out.", "The magnons are from linear spin-wave theory without anisotropy. The lowest branch's long waves travel at up to 0.19 km/s. Another branch, with little or no gap, reaches 0.22 km/s, by the same theory in our own scripts. The second is taken as the magnons' speed.", "The remaining notes are on the crystal's structure and ground state.", "The magnetic order is undecided, since the lowest states are too close to rank with confidence.", "Without a U, the gap in r²SCAN of a compound with moments on an open d shell can be several times too narrow.", "The ground state leaves out spin–orbit coupling, which is strong on Ru, and can change or remove the moments, and with them the order and any gap."]}, "run_times": {"this_property": ["r²SCAN single point, 8 runs (36 atoms, spin-polarised): from 11 s to 25 s (both of those: 32 k-points) on 16 vCPUs (Intel Xeon), summing to 2.1 min.", "r²SCAN single point, 2 runs (18 atoms, 64 k-points, spin-polarised): 19 to 24 s each on 4 vCPUs (Intel Xeon).", "UppASD, classical Heisenberg Monte Carlo temperature scan with the model's ground state and spin waves (4 spins and 28 couplings per cell, supercells of some thousands of spins): 53 s on 16 vCPUs (AMD EPYC).", "Together these used 51 vCPU-minutes."]}}